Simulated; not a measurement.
{"formula": "MgCuBi", "space_group": "F-43m", "property": "surface energy and work function", "of": {"face": "(1 1 1)", "terminations": ["half a plane of Mg, with Bi at 1.84 Å beneath it as cut", "half a plane of Mg, with Cu at 0.92 Å beneath it as cut"]}, "method": {"name": "r²SCAN on a slab", "program": "dft", "known_error": "In our r²SCAN tests, work functions were 0.2 eV too low on average and up to 0.7 (37 faces of 16 crystals), and five elements' mean surface energies within 21% of measurement; compounds' are untested."}, "notes": ["The surface stress is rough: in our test on one face of a metal, it went from 0.8 to 1.9 N/m with the mesh and the thickness.", "The cut leaves half of one plane on each side, and a face that ends in a whole plane can have very different values.", "The cut breaks 17.1 Mg–Bi (3.18 Å), 11.4 Mg–Cu (2.75 Å) and 5.7 Cu–Bi (2.75 Å) bonds per nm², for the two new faces together.", "The slab's two sides differ, so its energy and stress are their means, and any pair of numbers is in the order of the terminations.", "The slab is bare and stoichiometric. A learned potential (PET-OMat) chose its cut and starting positions, from which r²SCAN relaxed it, with its middle held. A reconstruction may have been missed, and no other thickness was tried.", "The values leave out spin–orbit coupling."], "values": {"mean_surface_energy_J_per_m2": 0.82, "work_function_eV": [3.27, 3.19], "mean_tensile_surface_stress_averaged_over_directions_N_per_m": 0.1, "outer_atoms_move_out_from_slab_middle_A": [{"Mg": -0.36}, {"Mg": -0.52}]}, "structure": {"cell": {"a": 6.36}, "sites": [["Mg", "4a", 0, 0, 0], ["Cu", "4c", 0.25, 0.25, 0.25], ["Bi", "4b", 0.5, 0.5, 0.5]], "relaxed_in": "r²SCAN", "starting_structure": "a calculated one from the Materials Project", "slab": {"atoms": 24, "thickness_A": 14.7, "surface_cell": {"a": 4.5, "b": 7.79, "gamma": 90.0}}}, "ground_state": {"method": "r²SCAN", "program": "dft", "energy_above_hull_meV_per_atom": 29, "magnetic_order": "none"}, "notes_on_the_results": {"notes": ["Another cut of this face gives 0.89 J/m², as the mean of its two sides."]}, "run_times": {"this_property": ["The learned potential PET-OMat, first guess at the structure, which DFT may not use (3 atoms): 13 s on 4 vCPUs (AMD EPYC).", "The learned potential PET-OMat, screening and relaxations of candidate slabs, 3 runs (at most 112 atoms): from 29 s (1 face) to 2.7 min (8 faces) on 16 vCPUs (AMD EPYC), summing to 3.7 min.", "r²SCAN relaxation in a fixed cell (21 atoms, 54 k-points, cell with vacuum, 5 steps): 1.9 min on 4 vCPUs (Intel Xeon 6975P-C).", "r²SCAN relaxation in a fixed cell, 3 runs (cell with vacuum): from 11 s (12 atoms, 81 k-points, 4 steps) to 68 s (24 atoms, 45 k-points, 5 steps) on 16 vCPUs (AMD EPYC), summing to 2.3 min.", "r²SCAN single point, 6 runs: from 34 s (12 atoms, 169 k-points, cell with vacuum) to 97 s (6 atoms, 1,638 k-points) on 4 vCPUs, summing to 5.8 min.", "r²SCAN single point, 2 runs (cell with vacuum): 58 s (30 atoms, 81 k-points) and 76 s (24 atoms, 91 k-points) on 16 vCPUs (AMD EPYC).", "Together these used 2.7 vCPU-hours.", "These runs were for 4 cuts of its faces together."]}}